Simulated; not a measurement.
{"formula": "TiMoS3", "space_group": "P2_1/m", "property": "band gap", "method": {"name": "HSE06, without phonons or spin–orbit coupling", "program": "dft", "known_error": "In our tests HSE06 closed several narrow gaps, of up to 0.3 eV, and an optical one of 0.75 eV. A zero can also be false where the real crystal has a lower symmetry."}, "notes": ["The calculation keeps the crystal's symmetry, so it could miss a gap that needs orbitals or charges to order, or atoms to pair."], "structure": {"cell": {"a": 6.137, "b": 3.286, "c": 8.738, "beta": 105.65}, "sites": [["Ti", "2e", 0.2387, 0.25, 0.4938], ["Mo", "2e", 0.3842, 0.25, 0.8766], ["S", "2e", 0.5205, 0.25, 0.3301], ["S", "2e", 0.7758, 0.25, 0.9915], ["S", "2e", 0.9968, 0.25, 0.6749]], "relaxed_in": "r²SCAN", "starting_structure": "a calculated one from the Materials Project"}, "values": {"band_gap_eV": 0.0}, "ground_state": {"method": "r²SCAN", "program": "dft", "energy_above_hull_meV_per_atom": 30, "band_gap_eV": 0.0, "magnetic_order": "none"}, "run_times": {"this_property": ["HSE06 single point with band energies (10 atoms, 96 k-points, bands at 11 k-points): 27 s on 16 vCPUs (AMD EPYC).", "HSE06 single point (10 atoms, 96 k-points): 12 s on 16 vCPUs (AMD EPYC 9R45).", "Together these used 10 vCPU-minutes."]}}